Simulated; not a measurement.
{"formula": "SrAu2S2", "space_group": "I4_1/amd", "property": "point defect", "of": {"defect": "interstitial Au"}, "method": {"name": "HSE06 supercell at one k-point, with the atoms held where r²SCAN+rVV10 left them after a search in PBEsol, and corrected for its size", "program": "VASP 6.6.1, with our DFT code for the band gap and the permittivities, and pydefect 0.10.1 for the correction"}, "notes": ["Charges from +3 to −3 were calculated, in a supercell of 50 atoms whose images lie 11.6 Å apart. There, at one mean-value k-point, away from Γ, VASP relaxed 16 defect structures with PBEsol, and then, with r²SCAN+rVV10, the best at each charge that the defect held. A relaxation stops, often at its first step in the second functional, once it is predicted to gain under 4 meV more in the first or 8 meV in the second, and that gain is counted. One that runs out of steps may have up to 50 meV left. The size correction (after Kumagai and Oba) uses a static permittivity of 10.6 to 13.2 by axis.", "Each charge's spin was chosen at a k-point that splits degenerate levels, and in PBEsol unless another came close there, so a higher one may be the true one. Only its likeliest places were calculated, so a lower one may have been missed. Only the nearest neighbours are listed, so longer bonds may be left out.", "The remaining notes are on the crystal's structure and ground state.", "The gap in r²SCAN+rVV10 is typically 20 to 30% too narrow, by our tests.", "With spin–orbit coupling a gap in r²SCAN+rVV10 is usually too narrow, so it needn't be nearer the real one than the gap without."], "caution": "Some of these results are doubtful; see the notes after them.", "structure": {"origin_choice": 2, "cell": {"a": 6.139, "c": 12.59}, "sites": [["Sr", "4a", 0, 0.75, 0.125], ["Au", "8d", 0, 0, 0.5], ["S", "8e", 0, 0.25, 0.1123]], "relaxed_in": "r²SCAN+rVV10", "starting_structure": "a calculated one, made by putting other elements into a structure from the Materials Project or the Crystallography Open Database and relaxing it with the learned potential PET-OMat"}, "values": {"host_band_gap_eV": 2.43, "stable_charges": [1, 0, -1, -2, -3], "transition_levels": [{"charges": "+1/0", "above_valence_band_eV": 1.76, "below_conduction_band_eV": 0.67}, {"charges": "0/-1", "above_valence_band_eV": 2.08, "below_conduction_band_eV": 0.34}, {"charges": "-1/-2", "above_valence_band_eV": 2.3, "below_conduction_band_eV": 0.13}, {"charges": "-2/-3", "above_valence_band_eV": 2.41, "below_conduction_band_eV": 0.01}]}, "ground_state": {"method": "r²SCAN+rVV10", "program": "our DFT code", "energy_above_hull_meV_per_atom": 6, "magnetic_order": "none"}, "notes_on_the_results": {"notes": ["VASP then ran HSE06 on six of the defect's structures and on the perfect cell, with the atoms held. Those are the states that were stable in r²SCAN or might become so, with any other spin that lay lowest in PBEsol but that neither of the two could hold, and the hybrid hasn't tested any other charge. The valence-band top is the perfect cell's highest level, moved by r²SCAN's step from its k-point to the true top, and the gap of 2.4 eV is HSE06's by our DFT code. These values leave out spin–orbit coupling, which narrows the ground state's gap by 0.19 eV.", "As the Fermi level rises through the gap, the defect's charge goes from +1 to 0, then −1, then −2, then −3. (+1/0) lies 1.76 eV above the valence-band top and 0.67 eV below the conduction-band bottom. (0/−1) lies 2.08 eV above the valence-band top and 0.34 eV below the conduction-band bottom. (−1/−2) lies 2.30 eV above the valence-band top and 0.13 eV below the conduction-band bottom. (−2/−3) lies 2.41 eV above the valence-band top and 0.01 eV below the conduction-band bottom.", "Counting from the valence-band top, the study from r²SCAN+rVV10's energies, in the same gap, has (+1/0) at 1.66 eV; (0/−1) at 1.97 eV; (−1/−2) at 2.28 eV; (−2/−3) at 2.40 eV.", "At a charge of +1, it has 2 S at 2.35 Å, and 2 Au atoms have moved 1.1 Å away from it. At a charge of 0, with one unpaired electron and 70% of the atoms' spin on four Au and two S, it has 1 S at 2.38 Å and 4 Au at 2.70 to 2.81 Å, and one Au atom has moved 1.4 Å away from it. At a charge of −1, it has 1 S at 2.39 Å and 4 Au at 2.70 to 2.83 Å, and 2 Au atoms have moved 1.2 to 1.4 Å off their sites. At a charge of −2, with one unpaired electron, it has 1 S at 2.38 Å and 3 Au at 2.62 to 2.89 Å, and one Au atom has moved 1.4 Å away from it. At a charge of −3, it has 1 S at 2.39 Å and 2 Au at 2.62 to 2.74 Å, and 3 Au atoms have moved 1.0 to 1.4 Å off their sites.", "At a charge of −3 at least one starting structure didn't settle, or rearranged the whole cell, and is left out. Where Au has a partly filled d or f shell, its levels are less sure, since its structures and spins come from semilocal functionals, and a hybrid too can misplace such a shell. That near the conduction-band bottom, and at so high a charge, (−1/−2) and (−2/−3) may not lie in the gap at all, given the error of the correction for the cell's size.", "The charges −1 and −2 are stable by 0.11 eV at most, which is within this method's error, so they may not all be stable. HSE06 often makes so wide a gap too narrow, by a few tenths of an eV or, in the widest, by over 2 eV, so levels may lie further from one edge or both than is given, and one just inside the true gap may be missed."], "on_the_method": {"known_error": "This sort of defect wasn't checked systematically, but donors' levels deeper than 0.1 eV were 0.3 eV from measured ones on average, and anion vacancies' 0.5 eV."}}, "run_times": {"this_property": ["Our DFT code, r²SCAN single point, 2 runs (10 atoms): 11 s (36 k-points) and 11 s (144 k-points) on 4 vCPUs (AMD EPYC).", "Our DFT code, r²SCAN single point with band energies, 2 runs (10 atoms, 36 k-points): 9 s (bands at 19 k-points) and 16 s (bands at 49 k-points) on 4 vCPUs (AMD EPYC).", "Our DFT code, HSE06 single point with band energies (10 atoms, 75 k-points, bands at 2 k-points): 58 s on 16 vCPUs (AMD EPYC).", "Our DFT code, r²SCAN single point with band energies (10 atoms, 75 k-points, bands at 4 k-points): 7 s on 4 vCPUs (AMD EPYC).", "Our DFT code, r²SCAN DFPT Γ-point phonons, permittivity and Born charges with their ground state (10 atoms, 75 k-points, further k-points of its own for the field's response): 44 s on 16 vCPUs (AMD EPYC).", "pydefect, finite-size charge corrections, 26 runs: 2 to 4 s each on 4 vCPUs, summing to 64 s.", "Its runs, timed or not, include those on the perfect crystal, and the semilocal search for the defect's structures."]}}